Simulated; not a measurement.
{"formula": "Mg3Rh3Ga2B", "space_group": "P-62m", "property": "optical response and colour of a metal", "method": {"name": "r²SCAN", "program": "dft", "known_error": "In our tests on 21 metals, its reflectance near 633 nm missed the measured one by 4 percentage points in the median, but by 19 to 28 in copper, TiN and AuAl₂, and in an earlier test by 38 in VN."}, "notes": ["The spectrum is that of independent particles, without local fields or spin–orbit coupling. The free electrons' damping isn't calculated, but taken as 0.1 eV. The transitions between bands are smeared by 0.1 eV, and their lifetimes, which would smooth peaks and dips, are left out.", "A reflectance is a flat surface's at normal incidence, and the colour is that of its mirror reflection in daylight. They and ε are means over polarisations. The film is free-standing and has that mean ε, and the sunlight is AM1.5G. The sphere is far smaller than the wavelength, and a value for a range is a mean over photon energy. The dip is the lowest clear local minimum from 390 to 750 nm, and its place is only rough.", "The lowest plasmon is taken as the first energy at which ε₁ rises through zero with an ε₂ under 2, or under 5 if that zero is sharp. The strongest peak of energy loss can lie far higher. Over 8 eV ε₁ often grazes zero, so the plasmon can be many eV wide, and another zero could have counted. Its energy hasn't been tested against measurement."], "values": {"unscreened_plasma_energy_of_free_electrons_eV": 2.87, "least_unscreened_plasma_energy_over_polarisations_eV": 2.46, "polarisation_of_plasmon_and_onset": "along c", "lowest_plasmon_eV": 16.46, "interband_onset_eV": null, "reflectance_percent": {"450 nm": 50, "550 nm": 51, "633 nm": 52, "650 nm": 53}, "permittivity_at_633_nm": {"ε1": 2.0, "ε2": 20}, "dip_in_reflectance": {"wavelength_nm": 450, "reflectance_percent": 49}, "interband_ε2": {"0.5 eV": 61, "0.75 eV": 60, "1 eV": 33, "1.25 eV": 31, "1.5 eV": 27, "2 eV": 20, "3 eV": 18, "5 eV": 6.8}, "colour_CIELAB": {"L*": 77, "a*": -1, "b*": 1, "C*": 1}, "sunlight_absorbed_by_an_opaque_piece_percent": 43, "daylight_through_a_10_nm_film_percent": 23, "width_of_hyperbolic_range_eV": 0.0, "absorption_of_a_small_sphere_in_water_um2_per_um3": {"400 to 700 nm": 13, "700 to 1350 nm": 4.8}, "mean_interband_ε2_from_800_to_2500_nm": 43}, "structure": {"cell": {"a": 6.803, "c": 3.16}, "sites": [["Mg", "3f", 0.3715, 0, 0], ["Rh", "3g", 0.7598, 0, 0.5], ["Ga", "2d", "1/3", "2/3", 0.5], ["B", "1a", 0, 0, 0]], "relaxed_in": "r²SCAN", "starting_structure": "a calculated one from the Alexandria database"}, "ground_state": {"method": "r²SCAN", "program": "dft", "energy_above_hull_meV_per_atom": 66, "magnetic_order": "none"}, "notes_on_the_results": {"notes": ["The free electrons' plasma energy is 2.87 eV (2.5 across c and 3.6 along c). The plasmon is given for light polarised along c, where the crystal conducts best. That polarisation's ε₁ first rises through zero at 0.34 eV, but with an ε₂ of 85 that is too damped to count as a plasmon. The lowest zero that is sharp, or has little loss, is the plasmon at 16.46 eV.", "Up to 8 eV, the mean ε₂ of the transitions between bands has a local peak of 74 at 0.6 eV. For light polarised along c, the ε₂ of the transitions between bands is already over 1 at 0.3 eV, the lowest energy that is looked at, so no onset is given. A clear window, in which it stays under 1 just above the plasmon, is looked for only where the plasmon lies under 5 eV.", "At 633 nm, by axis, ε is 3.6 + 20i across c and −1.3 + 20i along c. Depending on the polarisation, it reflects 51% across c and 55% along c, a contrast of 3 points by the unrounded values.", "The absorption of a small sphere of it in water has no strong, clear peak between 0.5 and 5 eV, but rises to 79 μm² per μm³ by 5 eV. The sphere's plasmon needs ε₁ near −3.5 and a small ε₂.", "From 1.41 eV to 3.04 eV, ε₁ is negative for one polarisation and positive for another, and that is the widest of several such stretches. But to count as hyperbolic it has to be larger in size than ε₂ in both, and no such range is 0.05 eV wide. Within that stretch it comes nearest at 2.38 eV, where ε is 7.2 + 20i across c and −7.0 + 20i along c."]}, "run_times": {"this_property": ["r²SCAN single point with independent-particle optics (9 atoms, 686 k-points, 112 bands, k·p interpolation between the k-points): 91 s on 4 vCPUs (AMD EPYC)."]}}